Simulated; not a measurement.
{"formula": "LaB2C2", "space_group": "P4/mbm", "property": "dilute substitutional solute", "of": {"solute": "Si"}, "method": {"name": "r²SCAN supercell, relaxed in a fixed cell and corrected for its strain", "program": "dft", "known_error": "In pure non-magnetic metals, plain r²SCAN missed 22 measured heats of solution by 0.13 eV on average and up to 0.5, 32 changes of volume by 0.6 Å³ and up to 3.8, with transition metals' the worst, and 18 bindings with a vacancy by 0.07 eV and up to 0.2, and all three heats at saturation were 0.3 to 0.7 eV too high; no compound was checked."}, "notes": ["One atom of Si took the place of one of B or C or La in a supercell of 80 atoms that repeats every 10.8 Å, and the atoms were relaxed in the fixed cell. Each of three unlike sites was calculated.", "Only the kinds of vacancy beside the solute were calculated, and the host's commonest may be another."], "structure": {"cell": {"a": 5.39, "c": 4}, "sites": [["La", "2a", 0, 0, 0], ["B", "4h", 0.1379, 0.6379, 0.5], ["C", "4h", 0.339, 0.839, 0.5]], "relaxed_in": "r²SCAN", "starting_structure": "a measured one from the Crystallography Open Database"}, "values": {"replaces": "B", "heat_of_solution_from_its_element_eV": 1.11, "chemical_potential_of_the_replaced_atom_for_that_heat_from_its_element_eV": -0.83, "heat_of_solution_at_saturation_eV": 1.75, "change_of_volume_Å3_per_solute_atom": 10.2, "strongest_binding_with_a_neighbouring_vacancy_that_is_not_rare_at_that_chemical_potential_eV": 1.12, "that_vacancy_is_of": "B"}, "ground_state": {"method": "r²SCAN", "program": "dft", "energy_above_hull_meV_per_atom": 0, "magnetic_order": "none"}, "notes_on_the_results": {"notes": ["Its heat of solution on B is 1.11 eV, counted from Si (space group Fd-3m). That is for the growth of the host that favours the solute most, with a chemical potential, counted from the element at 0 K, of −0.83 eV for B, in equilibrium with solid LaC₂ from the Materials Project. The heat would be 2.68 eV on C and 3.89 eV on La, in the growth that favours each. So those differences needn't be site preferences. The Si prefers the site of B to that of C by 1.74 eV where the host is grown poorest in B, the site of B to that of C by 1.45 eV where it is poorest in C, and the site of B to that of C by 1.64 eV where it is poorest in La. At saturation the heat on B is 1.75 eV, with chemical potentials, counted from the elements at 0 K, of −0.58 eV for Si and −0.77 eV for B, in equilibrium with solid LaBC₅ from our own calculations, solid SiC from the Materials Project and solid La₃Si₄ from Alexandria. That heat depends on how stable solid LaBC₅ and solid La₃Si₄ really are, for which only a predicted structure was used. The higher the heat at saturation, the less dissolves.", "With the Si on B, relaxing moves the nearest atoms: 3 C by 0.15 Å outwards on average. The Si ends 0.36 Å off the site, and as nearest neighbours has 3 C at 1.79 Å. By the cell's stress and the host's bulk modulus, each atom of Si would swell the crystal by 10.2 Å³, or 88% of a mean atom's volume. For the fixed cell's strain, 0.04 eV has been taken off its energy there. For a large misfit, larger cells changed the heats by up to 0.2 eV in our three tests, and may change them by more. This state has no moments, and no run started with one on the solute.", "On C the Si would change the volume by +17.7 Å³, and has 3 B at 1.85 to 1.88 Å. On La it would change the volume by −1.8 Å³, ends 0.88 Å off the site, and has 2 C at 2.24 Å and 2 B at 2.34 Å.", "Its binding energy with a vacancy of B at 2.10 Å is 1.12 eV, so they attract. There the Si, which is on B, moves 0.29 Å towards the empty site. With other neighbours it is 1.11 eV for C at 1.62 Å and 0.86 eV for C at 1.53 Å. Each is counted from the solute and the vacancy in cells of their own, with every cell corrected for its strain. With the vacancy of C at 1.62 Å, the Si has gone 45% of the way to that site, and the pair might part more easily by leaving it there. A lone vacancy takes 2.29 eV on B and 2.65 eV on C, in the growth for which the heat of solution is given. A kind that takes over 0.3 eV more than the cheapest is rare, and its binding doesn't count.", "No site between the atoms was calculated. Each cell was relaxed again after the Si, or a lone vacancy's neighbour, had been pushed 0.3 Å off its place, so that no symmetry could hold it. That lowered the cell's energy by 0.16 eV for the lone Si on B, 0.70 eV for the lone Si on La and 0.44 eV for the lone vacancy of C, and the results above are for those forms. A lower form may still have been missed. Zero-point motion and the entropy of vibrations are left out."]}, "run_times": {"this_property": ["Choice of a supercell: 3 s on 16 vCPUs (AMD EPYC).", "r²SCAN single point, 3 runs (10 atoms, 1,600 k-points): 20 to 29 s each on 4 vCPUs, summing to 72 s.", "r²SCAN single point, 11 runs (200 k-points): from 55 s (80 atoms) to 4.9 min (79 atoms) on 16 vCPUs (AMD EPYC), summing to 28 min.", "r²SCAN relaxation in a fixed cell, 27 runs (16 k-points): from 15 s (80 atoms, 5 steps) to 1.9 min (79 atoms, 12 steps) on 16 vCPUs (AMD EPYC), summing to 18 min.", "Together these used 12 vCPU-hours.", "Its runs, timed or not, include those on the perfect crystal, but not any shared ones behind its elements' energies and its competing phases."]}}